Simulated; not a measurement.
{"formula": "Y4W2Zn3C3", "space_group": "C2/c", "property": "relaxed structure and formation energy", "method": {"name": "r²SCAN", "program": "dft", "known_error": "On alloys and other crystals with few anions or none in our tests, it missed measured formation enthalpies by 0.05 eV per atom and volumes by 1.5% on average. Its competing phases and elements may have used any of our builds. Put on one zero, their energies agreed within 0.13 meV per atom in nine of ten, but about one magnetic run in fifty ended in another state."}, "notes": ["A learned potential took the relaxation's first steps, and DFT finished it. No distortion of lower symmetry was looked for, except any that an order of spins or orbitals brings, so the crystal may be unstable against one.", "The values with spin–orbit coupling rest on a further run, with no atom moved. All the others leave it out.", "The hull is built from a list of measured and predicted phases of these elements, in the same method. Most of those were relaxed by a learned potential and then loosely by DFT, which in a few left the potential's cell as it was.", "In our tests the cohesive energies of 22 transition metals missed by 0.4 eV per atom on average, and a compound carries its elements' errors in proportion.", "The states at the Fermi level are averaged over about 0.1 eV.", "A label such as Y1 counts that element's sites, in the structure's order.", "Our list of phases has no other structure of this formula, so none was compared."], "structure": {"cell": {"a": 10.21, "b": 5.945, "c": 14.229, "beta": 105.64}, "sites": [["Y", "8f", 0.1229, 0.0662, 0.1069], ["Y", "8f", 0.202, 0.0936, 0.393], ["W", "8f", 0.0674, 0.4077, 0.9331], ["Zn", "4e", 0, 0.8199, 0.25], ["Zn", "8f", 0.1181, 0.4641, 0.2453], ["C", "4c", 0.25, 0.25, 0], ["C", "8f", 0.0724, 0.2803, 0.4996]], "relaxed_in": "r²SCAN", "before_relaxation": {"source": "a calculated one from the Open Quantum Materials Database", "space_group": "C2/c", "cell": {"a": 10.227, "b": 5.957, "c": 14.355, "beta": 105.47}, "sites": [["Y", "8f", 0.1223, 0.0665, 0.1058], ["Y", "8f", 0.2028, 0.0931, 0.3942], ["W", "8f", 0.0673, 0.4079, 0.9335], ["Zn", "4e", 0, 0.8232, 0.25], ["Zn", "8f", 0.12, 0.4616, 0.2447], ["C", "4c", 0.25, 0.25, 0], ["C", "8f", 0.0731, 0.2786, 0.4996]]}}, "values": {"formation_energy_eV_per_atom": -0.381, "energy_above_hull_meV_per_atom": 51, "cohesive_energy_eV_per_atom": 5.35, "band_gap_eV": 0.0, "states_at_fermi_level_per_eV_per_atom": 0.45, "unenhanced_sommerfeld_coefficient_mJ_per_K2_per_mol_of_atoms": 1.05, "density_g_per_cm3": 7.63, "volume_Å3_per_atom": 17.33, "magnetic_order": "none", "formation_energy_with_spin_orbit_eV_per_atom": -0.375, "band_gap_with_spin_orbit_eV": 0.0, "states_at_fermi_level_with_spin_orbit_per_eV_per_atom": 0.44, "dimensions_of_bonding": 3, "is_polar": false, "nearest_neighbours_Å": {"W–C": 2.07, "Zn–Zn": 2.44, "Y–C": 2.5}, "neighbours": {"Y1": "3 C (2 at 2.50 and 1 at 2.53 Å), 3 Zn (1 at 2.96, 1 at 3.04 and 1 at 3.09 Å), 3 W (1 at 3.13, 1 at 3.36 and 1 at 3.38 Å) and 5 Y at 3.32 to 3.61 Å", "Y2": "3 C (1 at 2.51 and 2 at 2.52 Å), 3 Zn (1 at 2.96, 1 at 3.01 and 1 at 3.13 Å), 4 W at 3.12 to 3.62 Å and 5 Y at 3.32 to 3.61 Å", "W": "3 C (2 at 2.07 and 1 at 2.08 Å), 3 Zn (1 at 2.83, 1 at 2.85 and 1 at 2.96 Å), 1 W at 2.85 Å and 8 Y at 3.12 to 3.65 Å", "Zn1 and Zn2": "2 Zn at 2.44 to 2.45 Å (60° apart), 2 W at 2.83 to 2.96 Å and 4 Y at 2.96 to 3.13 Å", "C1": "2 W at 2.07 Å (180° apart) and 4 Y (2 at 2.50 and 2 at 2.52 Å) [CW₂Y₄ octahedron, angles 85 to 95°]", "C2": "2 W at 2.07 and 2.08 Å (87° apart) and 4 Y at 2.50 to 2.53 Å [CW₂Y₄ octahedron, angles 83 to 105°]"}, "lowest_mixture_of_other_formulas": [{"formula": "YZn2", "space_group": "Imma", "share_of_atoms": 0.375, "formation_energy_eV_per_atom": -0.453, "structure_is_by_analogy": true}, {"formula": "Y2WC2", "space_group": "P4_2/mnm", "share_of_atoms": 0.312, "formation_energy_eV_per_atom": -0.442, "structure_is_by_analogy": true}, {"formula": "Y2W2C3", "space_group": "C2/m", "share_of_atoms": 0.292, "formation_energy_eV_per_atom": -0.426, "structure_is_from": "OQMD"}, {"formula": "W", "share_of_atoms": 0.021}], "energy_above_that_mixture_meV_per_atom": 51}, "notes_on_the_results": {"notes": ["Through its 3 C, each Y shares edges with 2 Y and 1 W, and corners with 5 Y (Y–C–Y 83 to 180°) and 4 W. Through its 3 C, W shares edges with 2 Y and 1 W, and corners with 8 Y and 1 W (W–C–W 180°). That count leaves out Zn.", "The formation energy is relative to hcp Y (ferromagnetic in r²SCAN, unlike the real metal; the moments lower that metal by about 40 meV per Y atom), bcc W, hcp Zn and graphite.", "No lower state came from starting with parallel spins."]}, "run_times": {"relaxation_and_ground_state": ["The learned potential PET-MAD, first guess at the structure, which DFT may not use (24 atoms): 13 s on 4 vCPUs (AMD EPYC).", "r²SCAN single point (24 atoms, 24 k-points, spin-polarised): 59 s on 4 vCPUs (Intel Xeon).", "r²SCAN single point, 4 runs (24 atoms): from 7 s (100 k-points, light settings) to 71 s (243 k-points) on 16 vCPUs, summing to 2.1 min.", "r²SCAN relaxation (24 atoms, 90 k-points, 6 steps): 25 s on 16 vCPUs (AMD EPYC).", "r²SCAN single point with band energies (24 atoms, 120 k-points, bands at 169 k-points): 52 s on 16 vCPUs (Intel Xeon).", "r²SCAN single point with density of states (24 atoms, 50 k-points, 400-point k-mesh for the density of states): 18 s on 16 vCPUs (Intel Xeon).", "r²SCAN+SOC single point with density of states (24 atoms, 50 k-points, 400-point k-mesh for the density of states): 2.0 min on 16 vCPUs (Intel Xeon).", "Together these used 96 vCPU-minutes."]}}